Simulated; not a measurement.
{"formula": "Ca4Sb2S", "space_group": "I-42d", "property": "lattice thermal conductivity", "of": {"temperature_K": 300}, "method": {"name": "harmonic phonons by finite displacements in r²SCAN+rVV10", "program": "Our DFT code for the forces and phonopy 4.13 for the interpolation, with our own scripts for the force constants and sums", "known_error": "In our tests of r²SCAN, 11 of 136 crystals with a measured structure had an imaginary mode, and in 7 crystals whose lowest mode was at 20i to 73i cm⁻¹, VASP's lay within 9 cm⁻¹ of it."}, "notes": ["Wavevectors q are in the reciprocal axes of the conventional cell.", "The values leave out spin–orbit coupling.", "The remaining notes are on the crystal's structure and ground state.", "The gap in r²SCAN+rVV10 is typically 20 to 30% too narrow, by our tests.", "With spin–orbit coupling a gap in r²SCAN+rVV10 is usually too narrow, so it needn't be nearer the real one than the gap without."], "structure": {"cell": {"a": 9.103, "c": 9.419}, "sites": [["Ca", "16e", 0.071, 0.1903, 0.3041], ["Sb", "8d", 0.3724, 0.25, 0.125], ["S", "4a", 0, 0, 0]], "relaxed_in": "r²SCAN+rVV10", "starting_structure": "a calculated one from the Materials Project"}, "values": {"conductivity_W_per_m_K": null}, "ground_state": {"method": "r²SCAN+rVV10", "program": "our DFT code", "energy_above_hull_meV_per_atom": 68, "magnetic_order": "none"}, "notes_on_the_results": {"notes": ["No conductivity was calculated, since the Boltzmann equation needs every phonon to be real.", "There are imaginary modes at 1 of the 5 wavevectors that were calculated. The lowest calculated mode is 16i cm⁻¹ at q = (0, 0, 1/2). It has 55% of its kinetic energy on S, 25% on Sb and 20% on Ca, and moves the atoms mostly along c. S moves furthest. So the crystal would probably distort at 0 K, unless zero-point motion prevents it. Heat can make such a structure stable, which harmonic phonons can't show."]}, "run_times": {"this_property": ["Our DFT code, r²SCAN+rVV10 single point (14 atoms, 4×4×4 k-mesh): 25 s on 4 vCPUs (AMD EPYC).", "Our DFT code, r²SCAN+rVV10 single point, 58 runs: from 10 s (14 atoms, 4×4×4 k-mesh) to 74 s (56 atoms, 16 k-points) on 16 vCPUs, summing to 25 min.", "Our DFT code, r²SCAN DFPT permittivity and Born charges with their ground state (14 atoms, 4×4×4 k-mesh, further k-points of its own for the field's response): 34 s on 16 vCPUs (AMD EPYC).", "phonopy, phonon spectrum and thermal properties from given force constants (14 atoms): 3 s on 4 vCPUs (AMD EPYC).", "phonopy, phonon density of states from given force constants (14 atoms): 2 s on 4 vCPUs (AMD EPYC).", "Together these used 7.0 vCPU-hours."]}}